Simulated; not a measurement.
{"material": "amorphous Al₂SiO₅", "defect": "Cr in place of Si", "method": "These results are calculated by density functional theory, in the hybrid HSE06 unless a key names another functional. The film is modelled by 6 periodic cells, with no surface, which were chosen from 8 for a low energy, a wide gap and few dangling bonds. First the learned potential PET-MAD-S 1.6 quenched them from the melt at about 70 K/ps, with springs to keep hot anions from pairing. r²SCAN then aged each by keeping whichever of over 100 local disturbances lowered it, and r²SCAN+rVV10 relaxed it to zero stress. Plain r²SCAN then relaxed its atoms once more. Each site is a random Si atom of a cell. The film only relaxes about the defect, and isn't melted or annealed with it, so an impurity that was there during growth may be bonded otherwise. Our plane-wave PAW DFT code relaxed each charge at fixed volume and spin, first in r²SCAN (500 eV) from distorted starts and from the neighbouring charges' structures, and then in HSE06 (450 eV) from the best of those, and at some sites also from the bond that two holes make in the cell with nothing added, at the k-point (¼, ¼, ¼), with Γ too for the band edges. Spin–orbit coupling and zero-point motion are left out. Charged cells have Kumagai and Oba's correction, and vertical levels that of Gake et al., both in our own code, with the film's dielectric constants from perturbation theory in r²SCAN, at Γ in one to three of its cells. A carrier that is trapped away from the defect gets a point charge of its own, even in a neutral cell. Where such a neutral has one pair and no spin, the defect's point charge is shifted by the dipole of the ions' moves. With a distant carrier the correction is rough, and can be off by more than the error stated below.", "known_error": "In our tests, mostly on vacancies, H and main-group guests in oxides and nitrides, a site's thermodynamic level in HSE06 moved by 0.05 eV in VASP at the same structures (root mean square), by 0.2 in a cell four times as large, and by 0.2 with 60% more starts, which moved a mean of six sites by 0.1. Most hardly moved, and a few by 1 eV or more. Those starts moved HSE06's vertical levels by 0.4 eV, and formation energies in both HSE06 and r²SCAN by 0.2, apart from two sites in Si₃N₄. Where we compared them, HSE06's gaps of such cells lay from about 1.5 eV under measured ones (SiO₂ and AlN) to about 1 over (Nb₂O₅), so whether a level near an edge is in a real film's gap isn't settled.", "check_against_measurements": "In HSE06, eleven vertical levels in amorphous oxides were 0.9 eV from measured absorption, photoemission and detrapping energies (root mean square), which misses our bar of 0.6, though an absorption also has the attraction that these leave out. The error in a change was 1.2 eV, against 2.1 for predicting none. HSE06's thermodynamic levels in two silicate glasses failed against redox potentials in melts: under 80% of pairs were in order, and changes were worse than predicting none. A melt compensates each charge and these cells don't, and the errors follow the defect's charge, by about 1 eV for each unit.", "warnings": ["Some of these results are doubtful; see the notes after them."], "definitions": "A level is the Fermi level at which two relaxed charges are equal in energy, whatever barrier lies between them. A vertical level keeps the atoms of its first charge, and has no attraction between electron and hole. Each method's edges are its own highest filled and lowest empty levels of the same cell with nothing added. They can be tail states, and they and the film's own traps can lie on the miscoordinated atoms that a fast quench leaves. U is the level at which a charge gains an electron less that at which it loses one. It is given only at sites where every carrier is on or beside the defect, and the spin on the Cr changes in both steps with no bond between anions made or broken, so its mean needn't be the difference of the mean levels. A carrier counts as spread if under about half of it lies in a sphere of 15 atoms' volume. So small a cell can't hold a shallow, hydrogen-like state. A state with no unpaired electron is spin-restricted. Some vertical levels' final states were also tried with two unpaired electrons, of parallel or opposed spins, and the lowest that is on or beside the defect counts. Each method has its own state of each charge, which is the lowest that it found before any correction, except that one with a spread carrier has to be 0.7 eV lower to count, and one with a carrier trapped elsewhere 0.5 eV. Charges that weren't tried can be lower, as the film itself can trap further carriers. A bond is any contact within 0.45 Å of the covalent radii's sum that no third atom bridges at over 80°. But two cations, or two anions, that have two N or O neighbours in common count as bonded only if they share a filled orbital near the gap. Formation energies have the Fermi level at the method's own valence edge, and exchange atoms with bcc Cr and Si. They leave out what the glass itself gained, where undoing the defect shows a gain. If the Cr held all the change, its formal valence would be the charge plus 4.", "charges_tried": ["+2", "+1", "0", "−1", "−2"], "sites": 6, "levels": [{"charges": "+2/+1", "above_valence_edge_in_hse06_ev": {"mean": 0.14, "standard_deviation": 0.4, "sites": 6}, "below_conduction_edge_in_hse06_ev": {"mean": 5.6, "standard_deviation": 0.42, "sites": 6}, "above_valence_edge_by_site_in_hse06_ev": [0.1, 0.8, 0.16, -0.24, -0.29, 0.31], "above_valence_edge_where_all_carriers_are_on_or_beside_the_defect_in_hse06_ev": {"mean": -0.07, "standard_deviation": 0.33, "sites": 3}, "above_valence_edge_in_r2scan_ev": {"mean": -0.55, "standard_deviation": 0.3, "sites": 6}, "notes_on_hse06": ["At 3 of the 6 sites a carrier lies mainly on the film's atoms beyond the defect's first neighbours at charge +2, in a trap that the film has anyway or that the defect made.", "At 2 of the 6 sites it lies below the valence edge, so charge +2 is at best metastable."]}, {"charges": "+1/0", "above_valence_edge_in_hse06_ev": {"mean": 1.05, "standard_deviation": 0.33, "sites": 6}, "below_conduction_edge_in_hse06_ev": {"mean": 4.68, "standard_deviation": 0.37, "sites": 6}, "above_valence_edge_by_site_in_hse06_ev": [0.6, 1.09, 1.28, 0.96, 0.86, 1.53], "above_valence_edge_in_r2scan_ev": {"mean": 0.67, "standard_deviation": 0.28, "sites": 6}}, {"charges": "0/−1", "above_valence_edge_in_hse06_ev": {"mean": 2.78, "standard_deviation": 0.45, "sites": 6}, "below_conduction_edge_in_hse06_ev": {"mean": 2.96, "standard_deviation": 0.38, "sites": 6}, "above_valence_edge_by_site_in_hse06_ev": [2.84, 2.83, 3.58, 2.48, 2.26, 2.66], "above_valence_edge_in_r2scan_ev": {"mean": 2.27, "standard_deviation": 0.44, "sites": 6}}, {"charges": "−1/−2", "above_valence_edge_in_hse06_ev": {"mean": 4.84, "standard_deviation": 0.44, "sites": 6}, "below_conduction_edge_in_hse06_ev": {"mean": 0.89, "standard_deviation": 0.49, "sites": 6}, "above_valence_edge_by_site_in_hse06_ev": [4.7, 4.39, 5.03, 4.32, 5.28, 5.34], "above_valence_edge_in_r2scan_ev": {"mean": 4.22, "standard_deviation": 0.38, "sites": 6}}], "vertical_levels": [{"from_charge": "+2", "to_charge": "+1", "above_valence_edge_in_hse06_ev": {"mean": 1.3, "standard_deviation": 0.42, "sites": 3}, "below_conduction_edge_in_hse06_ev": {"mean": 4.37, "standard_deviation": 0.46, "sites": 3}, "above_valence_edge_by_site_in_hse06_ev": [null, null, null, 1.44, 0.83, 1.63], "notes_on_hse06": ["At 3 of the 6 sites there is no value, as a carrier lay away from the defect, the orbital nearest the gap wasn't the defect's, the changed state wasn't found on it, or a calculation failed. Any mean leaves such sites out."]}, {"from_charge": "+1", "to_charge": "+2", "above_valence_edge_in_hse06_ev": {"mean": -0.97, "sites": 1}, "below_conduction_edge_in_hse06_ev": {"mean": 6.54, "sites": 1}, "above_valence_edge_by_site_in_hse06_ev": [null, null, null, null, null, -0.97], "notes_on_hse06": ["At 5 of the 6 sites there is no value, as a carrier lay away from the defect, the orbital nearest the gap wasn't the defect's, the changed state wasn't found on it, or a calculation failed. Any mean leaves such sites out.", "At 1 of the 6 sites it lies within the valence band."]}, {"from_charge": "+1", "to_charge": "0", "above_valence_edge_in_hse06_ev": {"mean": 2.47, "standard_deviation": 0.43, "sites": 6}, "below_conduction_edge_in_hse06_ev": {"mean": 3.27, "standard_deviation": 0.49, "sites": 6}, "above_valence_edge_by_site_in_hse06_ev": [1.94, 2.33, 2.68, 2.53, 2.17, 3.18]}, {"from_charge": "0", "to_charge": "+1", "above_valence_edge_in_hse06_ev": {"mean": -0.42, "standard_deviation": 0.23, "sites": 6}, "below_conduction_edge_in_hse06_ev": {"mean": 6.16, "standard_deviation": 0.17, "sites": 6}, "above_valence_edge_by_site_in_hse06_ev": [-0.53, -0.1, -0.19, -0.5, -0.54, -0.69], "notes_on_hse06": ["At all 6 sites it lies within the valence band."]}, {"from_charge": "0", "to_charge": "−1", "above_valence_edge_in_hse06_ev": {"mean": 4.55, "standard_deviation": 0.64, "sites": 6}, "below_conduction_edge_in_hse06_ev": {"mean": 1.19, "standard_deviation": 0.57, "sites": 6}, "above_valence_edge_by_site_in_hse06_ev": [4.32, 5.29, 5.23, 4.72, 3.75, 4.0]}, {"from_charge": "−1", "to_charge": "0", "above_valence_edge_in_hse06_ev": {"mean": 1.14, "standard_deviation": 0.71, "sites": 5}, "below_conduction_edge_in_hse06_ev": {"mean": 4.6, "standard_deviation": 0.69, "sites": 5}, "above_valence_edge_by_site_in_hse06_ev": [1.46, null, 1.93, 0.03, 0.97, 1.32], "notes_on_hse06": ["At 1 of the 6 sites there is no value, as a carrier lay away from the defect, the orbital nearest the gap wasn't the defect's, the changed state wasn't found on it, or a calculation failed. Any mean leaves such sites out."]}, {"from_charge": "−1", "to_charge": "−2", "above_valence_edge_in_hse06_ev": {"mean": 6.54, "standard_deviation": 0.45, "sites": 5}, "below_conduction_edge_in_hse06_ev": {"mean": -0.77, "standard_deviation": 0.41, "sites": 5}, "above_valence_edge_by_site_in_hse06_ev": [6.72, 6.37, 7.11, 5.9, 6.61, null], "notes_on_hse06": ["At 5 of the 6 sites it lies within the conduction band.", "At 1 of the 6 sites there is no value, as a carrier lay away from the defect, the orbital nearest the gap wasn't the defect's, the changed state wasn't found on it, or a calculation failed. Any mean leaves such sites out."]}, {"from_charge": "−2", "to_charge": "−1", "above_valence_edge_in_hse06_ev": {"mean": 2.92, "standard_deviation": 0.67, "sites": 6}, "below_conduction_edge_in_hse06_ev": {"mean": 2.81, "standard_deviation": 0.68, "sites": 6}, "above_valence_edge_by_site_in_hse06_ev": [3.03, 1.77, 3.18, 2.75, 3.79, 3.03]}], "u_by_charge_in_hse06_ev": {"+1": {"mean": 1.19, "standard_deviation": 0.04, "sites": 3}, "0": {"mean": 1.72, "standard_deviation": 0.47, "sites": 6}, "−1": {"mean": 2.07, "standard_deviation": 0.63, "sites": 6}}, "states_in_hse06": [{"charge": "+2", "sites_by_where_its_carriers_lie": {"some trapped elsewhere in the film": 3, "on or beside the defect": 3}, "sites_where_it_is_the_lowest_of_the_charges_tried_somewhere_in_the_gap": 4, "sites_by_unpaired_electrons": {"2": 3, "0": 3}, "sites_by_element_with_most_spin": {"Cr": 3}, "sites_with_a_new_bond_between_anions": {"O–O": 1}, "the_guests_spin_and_bonds_are_of": "the 3 of these sites with no carrier elsewhere", "bonds_of_the_added_Cr": {"O": {"mean_number": 4.3, "mean_length_angstrom": 1.67}}, "formation_energy_in_r2scan_ev": {"mean": 3.13, "standard_deviation": 0.51, "sites": 6}}, {"charge": "+1", "sites_by_where_its_carriers_lie": {"on or beside the defect": 6}, "sites_where_it_is_the_lowest_of_the_charges_tried_somewhere_in_the_gap": 6, "sites_by_unpaired_electrons": {"1": 6}, "sites_by_element_with_most_spin": {"Cr": 6}, "spin_on_the_added_Cr_where_the_state_has_unpaired_electrons": {"mean": 1.01, "standard_deviation": 0.05, "sites": 6}, "bonds_of_the_added_Cr": {"O": {"mean_number": 4.3, "mean_length_angstrom": 1.73}}, "formation_energy_in_r2scan_ev": {"mean": 2.58, "standard_deviation": 0.25, "sites": 6}}, {"charge": "0", "sites_by_where_its_carriers_lie": {"on or beside the defect": 6}, "sites_where_it_is_the_lowest_of_the_charges_tried_somewhere_in_the_gap": 6, "sites_by_unpaired_electrons": {"2": 6}, "sites_by_element_with_most_spin": {"Cr": 6}, "spin_on_the_added_Cr_where_the_state_has_unpaired_electrons": {"mean": 1.89, "standard_deviation": 0.08, "sites": 6}, "bonds_of_the_added_Cr": {"O": {"mean_number": 4.7, "mean_length_angstrom": 1.84}}, "formation_energy_in_r2scan_ev": {"mean": 3.25, "standard_deviation": 0.37, "sites": 6}}, {"charge": "−1", "sites_by_where_its_carriers_lie": {"on or beside the defect": 6}, "sites_where_it_is_the_lowest_of_the_charges_tried_somewhere_in_the_gap": 6, "sites_by_unpaired_electrons": {"3": 6}, "sites_by_element_with_most_spin": {"Cr": 6}, "spin_on_the_added_Cr_where_the_state_has_unpaired_electrons": {"mean": 2.78, "standard_deviation": 0.04, "sites": 6}, "bonds_of_the_added_Cr": {"O": {"mean_number": 5.2, "mean_length_angstrom": 1.99}}, "formation_energy_in_r2scan_ev": {"mean": 5.53, "standard_deviation": 0.72, "sites": 6}}, {"charge": "−2", "sites_by_where_its_carriers_lie": {"on or beside the defect": 6}, "sites_where_it_is_the_lowest_of_the_charges_tried_somewhere_in_the_gap": 6, "sites_by_unpaired_electrons": {"4": 6}, "sites_by_element_with_most_spin": {"Cr": 6}, "spin_on_the_added_Cr_where_the_state_has_unpaired_electrons": {"mean": 3.66, "standard_deviation": 0.04, "sites": 6}, "bonds_of_the_added_Cr": {"O": {"mean_number": 4.5, "mean_length_angstrom": 2.05}}, "formation_energy_in_r2scan_ev": {"mean": 9.75, "standard_deviation": 0.78, "sites": 6}}], "film": {"cells": 6, "atoms_in_a_cell": {"Al": 28, "O": 70, "Si": 14}, "atoms_of_all_its_cells_by_number_of_bonds_in_r2scan": {"Al": {"4": 94, "5": 68, "6": 6}, "O": {"2": 172, "3": 244, "4": 4}, "Si": {"4": 80, "5": 4}}, "density_in_r2scan_rvv10_g_per_cm3": 2.79, "static_dielectric_constant_in_r2scan": 6.5, "electronic_dielectric_constant_in_r2scan": 2.54, "gap_in_hse06_ev": 5.74, "gap_in_r2scan_ev": 4.6, "cells_found_to_trap_one_hole_stably_with_nothing_added_in_hse06": "6 of 6", "level_of_that_hole_above_valence_edge_in_hse06_ev": {"mean": 0.53, "standard_deviation": 0.25, "sites": 6}, "cells_found_to_trap_one_electron_stably_with_nothing_added_in_hse06": "3 of 6"}, "notes_on_the_results": {"warnings": ["HSE06 often shares a hole between two O in silica, as at five of our six sites of Al there, where spin resonance finds it on one."]}, "run_times": ["a batch of r²SCAN relaxations in our DFT code, 125 runs (112 atoms): 14 to 903 s each on 16 vCPUs (AMD EPYC, Intel Xeon).", "a batch of r²SCAN single points in our DFT code, 6 runs (112 atoms): 9 to 12 s each on 16 vCPUs (AMD EPYC).", "a batch of HSE06 relaxations in our DFT code, 44 runs (112 atoms): 56 to 684 s each on 16 vCPUs (AMD EPYC).", "a batch of HSE06 single points in our DFT code, 12 runs (112 atoms): 20 to 7,619 s each on 16 vCPUs (AMD EPYC).", "a further HSE06 relaxation in our DFT code, 2 runs (112 atoms): 489 to 1,235 s each on 16 vCPUs (Intel Xeon).", "a further r²SCAN relaxation in our DFT code (112 atoms): 116 s on 16 vCPUs (Intel Xeon).", "a further HSE06 single point in our DFT code, 2 runs (112 atoms): 277 to 375 s each on 8 vCPUs (Intel Xeon)."]}